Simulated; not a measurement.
{"formula": "C16H18FNO2", "space_group": "C2", "property": "relaxed structure and formation energy", "method": {"name": "r²SCAN+rVV10", "program": "dft", "known_error": "On molecular and organic crystals with hydrogen in our tests, none with a Hubbard U, it put 14 formation energies 0.1 eV per atom below their measured enthalpies, and made volumes 5% too small, on average. Its competing phases and elements may have used any of our builds. Put on one zero, their energies agreed within 0.13 meV per atom in nine of ten, but about one magnetic run in fifty ended in another state."}, "notes": ["The hull is built from a list of measured and predicted phases of these elements, in the same method. Most of those were relaxed by a learned potential and then loosely by DFT, which in a few left the potential's cell as it was.", "The formation energy leaves out zero-point energy, which matters with so much hydrogen, and in our tests those of compounds rich in N–H bonds lay 0.06 to 0.19 eV per atom below their measured enthalpies.", "The cohesive energy is relative to free atoms, and not to free molecules.", "An organic compound can lie far above the hull and still keep, since its bonds change only over high barriers.", "The groups are judged by their atoms' distances, and leave out bonds to metals.", "A label such as C1 counts that element's sites, in the structure's order.", "The formation energy is relative to graphite, H₂ molecules, O₂ molecules, N₂ molecules and F₂ molecules.", "Our list of phases has no other structure of this formula, so none was compared.", "In a crystal of molecules, the gap in r²SCAN+rVV10 was typically 35 to 45% narrower than by G₀W₀ in our tests."], "caution": "Some of these results are doubtful; see the notes after them.", "structure": {"cell": {"a": 20.568, "b": 6.204, "c": 11.17, "beta": 93.62}, "sites": [["C", "4c", 0.0066, 0.0552, 0.2717], ["C", "4c", 0.0048, 0.9047, 0.8195], ["C", "4c", 0.0213, 0.6984, 0.1932], ["C", "4c", 0.045, 1, 0.3741], ["C", "4c", 0.0594, 0.6437, 0.296], ["C", "4c", 0.0722, 0.7948, 0.387], ["C", "4c", 0.1024, 0.5391, 0.5617], ["C", "4c", 0.1183, 0.743, 0.4941], ["C", "4c", 0.1239, 0.3947, 0.927], ["C", "4c", 0.1477, 0.5995, 0.9518], ["C", "4c", 0.1575, 0.2446, 0.8636], ["C", "4c", 0.1887, 0.065, 0.1871], ["C", "4c", 0.2082, 0.6538, 0.912], ["C", "4c", 0.1965, 0.2196, 0.2934], ["C", "4c", 0.2184, 0.3009, 0.8259], ["C", "4c", 0.2446, 0.5046, 0.8506], ["H", "4c", 0.0125, 0.5797, 0.1229], ["H", "4c", 0.0139, 0.216, 0.7377], ["H", "4c", 0.0333, 0.9493, 0.9006], ["H", "4c", 0.0547, 0.1179, 0.4446], ["H", "4c", 0.0525, 0.5458, 0.5892], ["H", "4c", 0.0808, 0.4844, 0.303], ["H", "4c", 0.1083, 0.3972, 0.5056], ["H", "4c", 0.1193, 0.8808, 0.5553], ["H", "4c", 0.1202, 0.7104, 0.0039], ["H", "4c", 0.1372, 0.0855, 0.8465], ["H", "4c", 0.1352, 0.5215, 0.642], ["H", "4c", 0.1624, -0.0792, 0.2126], ["H", "4c", 0.1609, 0.1457, 0.1138], ["H", "4c", 0.1883, 0.6013, 0.3872], ["H", "4c", 0.1981, 0.8745, 0.415], ["H", "4c", 0.2284, 0.8124, 0.9313], ["H", "4c", 0.2209, 0.6928, 0.5199], ["H", "4c", 0.2466, 0.1807, 0.7815], ["O", "4c", 0.2087, 0.1362, 0.3963], ["O", "4c", 0.1929, 0.4173, 0.2733], ["N", "4c", 0.1856, 0.7246, 0.4512], ["F", "4c", 0.0658, 0.3369, 0.9686]], "relaxed_in": "r²SCAN+rVV10", "before_relaxation": {"source": "a measured one from the Crystallography Open Database", "space_group": "C2", "cell": {"a": 20.148, "b": 6.327, "c": 12.38, "beta": 92.25}, "sites": [["C", "4c", 0.0039, 0, 0.2877], ["C", "4c", 0.006, 0.8517, 0.7873], ["C", "4c", 0.0231, 0.66, 0.2234], ["C", "4c", 0.0461, 0.964, 0.3769], ["C", "4c", 0.0657, 0.6192, 0.3129], ["C", "4c", 0.0772, 0.7717, 0.3904], ["C", "4c", 0.1125, 0.5311, 0.5488], ["C", "4c", 0.1243, 0.7333, 0.4871], ["C", "4c", 0.1254, 0.407, 0.9365], ["C", "4c", 0.1478, 0.6037, 0.9633], ["C", "4c", 0.1588, 0.2744, 0.8694], ["C", "4c", 0.1975, 0.1288, 0.1953], ["C", "4c", 0.205, 0.6728, 0.9203], ["C", "4c", 0.2131, 0.2445, 0.3006], ["C", "4c", 0.217, 0.3503, 0.829], ["C", "4c", 0.2398, 0.5494, 0.8531], ["H", "4c", 0.0149, 0.5559, 0.1716], ["H", "4c", 0.0178, 0.1293, 0.7198], ["H", "4c", 0.0332, 0.8802, 0.8479], ["H", "4c", 0.0535, 0.0704, 0.4278], ["H", "4c", 0.0678, 0.5299, 0.5732], ["H", "4c", 0.0864, 0.4882, 0.3199], ["H", "4c", 0.1189, 0.4119, 0.5024], ["H", "4c", 0.1196, 0.8516, 0.5372], ["H", "4c", 0.1246, 0.689, 0.01], ["H", "4c", 0.1429, 0.1401, 0.8521], ["H", "4c", 0.1431, 0.5232, 0.61], ["H", "4c", 0.1683, 0.0104, 0.2085], ["H", "4c", 0.1747, 0.2235, 0.1447], ["H", "4c", 0.1988, 0.6316, 0.4022], ["H", "4c", 0.2025, 0.8584, 0.4202], ["H", "4c", 0.2206, 0.8076, 0.9373], ["H", "4c", 0.2218, 0.7134, 0.5068], ["H", "4c", 0.2414, 0.2642, 0.7843], ["O", "4c", 0.2167, 0.1368, 0.3843], ["O", "4c", 0.2236, 0.4335, 0.3], ["N", "4c", 0.1939, 0.7343, 0.4504], ["F", "4c", 0.0694, 0.3282, 0.9773]]}}, "values": {"formation_energy_eV_per_atom": -0.24, "energy_above_hull_meV_per_atom": 165, "cohesive_energy_eV_per_atom": 4.89, "band_gap_eV": 4.14, "gap_is_direct": false, "least_direct_gap_eV": 4.19, "density_g_per_cm3": 1.29, "volume_Å3_per_atom": 9.36, "magnetic_order": "none", "covalent_groups_of_non_metals_per_formula_unit": {"C8H12N": 1, "C8H6FO2": 1}, "dimensions_of_bonding": 0, "is_polar": true, "nearest_neighbours_Å": {"H–N": 1.04, "C–H": 1.08, "C–O": 1.25, "C–F": 1.36, "C–C": 1.38}, "neighbours": {"C1, C2, C3, C4, C5, C10, C11, C13 and C15": "1 H at 1.08 to 1.09 Å and 2 C at 1.38 to 1.40 Å (C–C–C 118 to 121°)", "C6 and C16": "3 C at 1.39 to 1.51 Å", "C7": "3 H at 1.09 Å and 1 C at 1.52 Å", "C8": "1 H at 1.09 Å, 1 N at 1.50 Å and 2 C at 1.51 and 1.52 Å", "C9": "1 F at 1.36 Å and 2 C at 1.38 Å", "C12": "2 H at 1.09 Å (109° apart) and 2 C at 1.51 and 1.53 Å (C–C–C 109°)", "C14": "2 O at 1.25 and 1.27 Å (125° apart) and 1 C at 1.53 Å", "H1, H2, H3, H4, H5, H6, H7, H8, H9, H10, H11, H12, H13, H16 and H18": "1 C at 1.08 to 1.09 Å", "H14, H15 and H17": "1 N at 1.04 to 1.05 Å, facing 1 O at 1.65 to 1.72 Å (N–H···O 163 to 175°)", "O1 and O2": "1 C at 1.25 to 1.27 Å", "N": "3 H (1 at 1.04 and 2 at 1.05 Å) and 1 C at 1.50 Å", "F": "1 C at 1.36 Å"}, "lowest_mixture_of_other_formulas": [{"formula": "C", "share_of_atoms": 0.355}, {"formula": "CH4", "space_group": "I-43m", "share_of_atoms": 0.329, "formation_energy_eV_per_atom": -0.258, "structure_is_from": "the Materials Project"}, {"formula": "H2O", "space_group": "R-3", "share_of_atoms": 0.158, "formation_energy_eV_per_atom": -1.067, "structure_is_from": "the Materials Project"}, {"formula": "NH4F", "space_group": "P-43m", "share_of_atoms": 0.158, "formation_energy_eV_per_atom": -0.962, "structure_is_from": "our own calculations"}], "energy_above_that_mixture_meV_per_atom": 165}, "measured": ["Measured at an unlisted temperature: a = 20.148 Å, b = 6.327 Å, c = 12.380 Å and β = 92.25° (Adalder and Dastidar, Crystal Growth & Design, 2014; COD 4510422). The relaxed volume is 9.8% smaller. In the measured cell, the relaxed fractional coordinates put the farthest atom 0.79 Å from its measured place. One C atom's 2 nearest O in the measured crystal lie at a mean of 1.23 Å, and in the relaxed one the same atoms lie at a mean of 1.26 Å. Either the calculation or the measurement may be at fault, since published coordinates are often much less sure than the cell."], "notes_on_the_results": {"notes": ["DFT reaches this structure both by itself and after a learned potential has taken the relaxation's first steps. No distortion of lower symmetry was looked for, except any that an order of spins or orbitals brings, so the crystal may be unstable against one.", "The crystal's relaxation moved far from the starting structure.", "Its volume ends 10% smaller and its cell's c ends 10% shorter than in the measured structure from which it began. The calculation leaves out thermal and zero-point expansion.", "The strongest bonds, judged by their lengths, form separate C₈H₁₂N and C₈H₆O₂F groups, and the shortest contact between those is H–O at 1.65 Å. Between atoms other than H it is O–N at 2.68 Å.", "The NH₄F in the mixture lies 11 meV per atom below a measured form, which is in space group P6_3mc (COD 2107259).", "No moments survive from a start with parallel spins.", "The band gap is indirect, from the zone-boundary point k = (1, 0, 0) to the zone-boundary point k = (0.5, 0.5, 0). The least direct gap lies at the zone-boundary point k = (1, 0, 0). Here k is in the reciprocal axes of the conventional cell."]}, "run_times": {"relaxation_and_ground_state": ["The learned potential PET-MAD, first guess at the structure, which DFT may not use (76 atoms): 56 s on 4 vCPUs (AMD EPYC).", "r²SCAN+rVV10 single point, 2 runs (76 atoms, 12 k-points, spin-polarised): 19 to 25 s each on 16 vCPUs (AMD EPYC).", "r²SCAN+rVV10 relaxation, 5 runs (76 atoms): from 11 s (15 k-points, 2 steps) to 55 s (12 k-points, 18 steps) on 16 vCPUs (AMD EPYC), summing to 2.4 min.", "r²SCAN+rVV10 single point with band energies, 3 runs (76 atoms, 15 k-points): from 16 s (bands at 10 k-points) to 46 s (bands at 30 k-points) on 16 vCPUs, summing to 86 s.", "Together these used 77 vCPU-minutes."]}}